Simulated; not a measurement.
{"formula": "NbSeS", "space_group": "P-3m1", "property": "magnetic moments under pressure", "method": {"name": "r²SCAN+rVV10, from cells of slightly less and more volume with the shape and atoms relaxed, at 0 K", "program": "dft", "known_error": "In our tests of r²SCAN on three strongly magnetic metals, the net moment's fall with pressure was within 12% of the measured one in two of them, but three times too small in YFe₂, and in 29 crystals whose d ln m/d ln V was 1 or more, another meta-GGA found no magnetic order in half, and typically differed by a factor of two in the rest."}, "notes": ["Its molecules, chains or layers are only weakly bound to one another, so the modulus, and any slope per GPa, is rough.", "The remaining notes are on the crystal's structure and ground state.", "r²SCAN+rVV10 can give a metal moments that are too large, or that the real one lacks, and can choose the wrong order."], "caution": "The crystal's structure or ground state is in some doubt; see the notes after the results.", "values": {"log_moment_slope_with_log_volume": 1.47, "hydrostatic_bulk_modulus_GPa": 34.7}, "structure": {"cell": {"a": 3.409, "c": 12.511}, "sites": [["Nb", "2c", 0, 0, 0.2354], ["Se", "2d", "1/3", "2/3", 0.3727], ["S", "2d", "1/3", "2/3", 0.1153]], "relaxed_in": "r²SCAN+rVV10", "starting_structure": "a calculated one from the Materials Project"}, "ground_state": {"method": "r²SCAN+rVV10", "program": "dft", "energy_above_hull_meV_per_atom": 11, "magnetic_order": "ferromagnetic", "kind_of_order_is_decided_in_this_method": false}, "notes_on_the_results": {"notes": ["With 2% less and more volume (steps of 0.02 in ln V), and the shape and atoms relaxed, in the same magnetic order, the pressure changes by +0.79 and −0.60 GPa, which is a bulk modulus of 34.7 GPa. Each 1% of volume changes a by 0.11% and c by 0.78%.", "The integral of the spin density's size, which is 0.30 μB per atom, changes by −2.74% when squeezed and by +3.15% when stretched, so d ln m/d ln V is 1.47. The net moment changes by −0.020 and +0.023 μB per formula unit.", "The remaining notes are on the crystal's structure and ground state.", "The magnetic order is undecided, since the lowest states are too close to rank with confidence."]}, "run_times": {"this_property": ["r²SCAN+rVV10 relaxation in a fixed cell, 5 runs (6 atoms, 900 k-points, spin-polarised): from 9 s (3 steps) to 27 s (4 steps) on 16 vCPUs, summing to 80 s."]}}